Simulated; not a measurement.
{"material": "amorphous SiO₂/largely crystalline HfO₂ with an oxide layer of 50% Ra and 50% Yb", "family": "dipole layers between amorphous silica and largely crystalline hafnia", "design": {"dopant": "Yb", "codopant": "Ra", "share": 50}, "added_cations_1e14_per_cm2": {"Ra": 3.63, "Yb": 3.63}, "method": "Learned potentials made this structure. NEP89 quenched the two films, and PET-MAD relaxed them, and then, with every mass set to 25 u, melted the middle of the stack at 5000 K, held it at 3200 K for 4.5 ps, cooled it to 1400 K in 9 ps and then to 100 K, and relaxed it. r²SCAN in VASP at 420 eV (PAW, Γ point, dipole correction) then relaxed it for up to 12 steps, towards 0.12 eV/Å. Atoms tagged 0 stayed where the potentials put them, and those tagged 2 moved as one body. A threshold shift is the vacuum step of a blank, which is the same stack with a layer of HfO₂, less this stack's. The learned potential is poor for open 4f shells, so it melted Lu in place of Yb, and only the DFT relaxation tells the two apart. There Yb is trivalent, with its 4f electrons held in the core, so their levels are left out of the gap. Our DFT code has no PAW file of Eu, Gd or Yb with 4f in the core, so VASP calculated these cells. The undoped ones are our DFT code's.", "check_against_measurements": "This method missed its check: for six elements, differences between mean shifts were 0.32 V off, where 0.25 was allowed and predicting no change gives 0.44. That supports a large change's direction, and not its size. The other quantities are unchecked. No measured shift was compared for Ra. No measured shift was compared for Yb.", "limits": "There is no silicon channel, gate metal or fixed charge, and the layer was put at the interface by hand. The potentials have no explicit long-range electrostatics. PET-MAD's energies favour large dipoles more than r²SCAN's do, so it probably exaggerates differences between layers. The slab's free faces can set its gap. The melt's height is fixed by an assumed volume for each oxide, which the added thickness mostly repeats.", "note": "This is one small glass. Its step scatters from glass to glass by 0.6 to 1.2 V, depending on the layer, so only the mean of many is a prediction. A state's shares are of its weight inside VASP's PAW spheres, and another division would give other shares.", "zero_of_the_shifts": "The blank only adds HfO₂ to HfO₂, which should shift nothing, yet its vacuum step lies 0.26 ± 0.05 V from that of the stack with no layer, for an unknown cause. So the zero of these shifts is unsure by about that much, and those from the blank were mostly more negative than the measured ones.", "threshold_shift_of_all_cells_V": {"mean": -0.791, "standard_error": 0.085, "cells": 128, "mean_from_the_stack_with_no_layer": -0.526}, "r2SCAN": {"vacuum_step_hafnia_less_silica_eV": -1.717, "slab_gap_eV": 3.606, "highest_filled_state_shares": {"O": 0.92, "Si": 0.01, "Hf": 0.0, "Yb": 0.01, "Ra": 0.07}, "lowest_empty_state_shares": {"O": 0.15, "Si": 0.0, "Hf": 0.84, "Yb": 0.01, "Ra": 0.0}, "threshold_shift_V": -0.282, "largest_force_left_eV_per_angstrom": 2.775, "dopants": {"Ra": {"effective_coordination_number": 6.42, "oxygen_bond_angstrom": 2.832, "share_of_its_oxygens_on_Si": 0.5, "share_of_its_oxygens_on_Hf": 0.54}, "Yb": {"effective_coordination_number": 5.63, "oxygen_bond_angstrom": 2.203, "share_of_its_oxygens_on_Si": 0.25, "share_of_its_oxygens_on_Hf": 0.7}}, "Si_O_Si_bridges": 44, "oxygens_on_one_Si": 8, "O_O_bonds": 0}, "HSE06_on_that_structure": {"slab_gap_eV": 4.78}, "structure_from_the_learned_potentials": {"cell_angstrom": [10.5, 10.5, 29.0], "elements": "O O O O Si O O Si O O O Si O O Si O O Si O O O O O O O O O O Si O Si O Si O O Si O Si O O O O Si O Si O O Si O O Si Si Si O O Si O O O O O Si Si O Si Si O Si Si Si O O O O O O O O O O O Hf Hf O Hf Hf O O O O O O O O O O O O O Hf O Hf O Hf O O O Hf O O O O Hf O O O O O Hf O Hf O Hf Hf Hf Hf Hf Hf Hf Hf O O O Hf Hf O O Hf O O O Hf O Hf O O O Yb Yb O Ra O Yb Yb Ra O Ra O O Ra O O", "tags": "101111010100111100110011010010011000100010010101010101110000000101001001112111112221212111222121222222121211122211112212112111112122122222221112111111111111111111", "positions_angstrom": [[0.678, 1.631, 9.787], [8.316, 8.392, 5.233], [4.088, 2.31, 12.699], [10.078, 2.634, 12.102], [0.41, 2.894, 10.723], [7.751, 4.841, 11.847], [6.318, 6.711, 5.055], [3.064, 1.732, 11.551], [1.421, 1.264, 5.309], [8.43, 0.826, 11.335], [6.534, 1.057, 5.734], [5.37, 5.598, 5.746], [4.169, 9.488, 9.964], [4.198, 5.19, 9.421], [7.37, 10.32, 10.664], [7.499, 4.98, 14.636], [9.181, 1.003, 5.375], [1.27, 0.757, 8.606], [5.481, 2.769, 15.102], [7.581, 2.691, 13.215], [0.269, 9.429, 5.509], [5.67, 9.144, 5.541], [7.698, 7.34, 12.467], [3.076, 7.506, 8.713], [2.613, 5.385, 7.35], [6.215, 6.926, 10.721], [7.86, 4.992, 7.911], [8.038, 2.604, 7.091], [6.18, 7.992, 12.008], [3.978, 0.631, 5.51], [2.709, 4.539, 5.965], [8.768, 6.164, 9.894], [2.728, 8.703, 9.764], [3.137, 3.019, 6.263], [5.168, 0.045, 7.807], [8.206, 8.943, 8.134], [1.582, 9.771, 9.262], [0.126, 0.5, 5.892], [1.202, 4.577, 5.373], [2.591, 0.856, 7.679], [3.819, 1.52, 10.089], [9.595, 8.329, 7.555], [6.825, 8.054, 5.816], [4.874, 7.931, 12.931], [2.78, 1.459, 6.178], [6.27, 0.718, 9.929], [8.992, 4.563, 5.571], [7.711, 6.289, 11.124], [10.44, 6.802, 5.581], [2.451, 0.413, 12.2], [10.389, 5.257, 6.054], [8.806, 1.76, 12.59], [3.793, 6.082, 8.19], [9.117, 0.953, 13.942], [10.023, 3.944, 9.849], [4.547, 3.312, 13.89], [3.939, 5.173, 5.078], [8.042, 10.459, 7.568], [7.034, 8.044, 7.445], [0.086, 0.824, 7.505], [4.993, 6.322, 7.147], [9.786, 8.22, 5.94], [7.77, 4.099, 6.561], [8.084, 9.169, 9.741], [9.235, 4.966, 8.78], [4.784, 0.36, 9.373], [6.305, 4.276, 5.903], [5.329, 0.082, 6.184], [7.129, 4.305, 13.248], [7.97, 1.132, 6.456], [10.423, 5.112, 7.688], [2.346, 8.094, 11.222], [4.938, 6.929, 20.301], [10.192, 5.047, 18.312], [5.987, 6.97, 23.891], [10.149, 7.016, 20.16], [4.835, 3.44, 20.31], [7.436, 3.517, 19.985], [5.422, 10.435, 20.117], [6.565, 9.553, 11.837], [8.75, 1.719, 22.129], [2.03, 8.716, 23.517], [4.616, 10.467, 22.418], [5.106, 5.0, 18.276], [9.863, 3.469, 22.418], [6.325, 5.196, 19.866], [6.028, 5.214, 21.935], [7.679, 5.207, 18.023], [2.095, 7.134, 14.265], [9.453, 7.391, 16.617], [8.429, 6.965, 23.944], [3.177, 10.467, 23.942], [3.501, 5.217, 22.13], [10.335, 1.824, 18.2], [0.736, 6.969, 23.889], [2.177, 3.617, 19.899], [5.987, 3.466, 23.893], [0.779, 8.715, 21.932], [3.178, 3.466, 23.945], [2.029, 5.216, 23.517], [8.428, 10.466, 23.942], [7.282, 8.716, 23.519], [5.04, 6.109, 15.771], [2.03, 1.715, 23.518], [2.655, 7.501, 16.797], [0.778, 5.217, 21.931], [7.877, 1.288, 18.94], [1.188, 8.838, 19.874], [8.01, 2.874, 16.662], [3.5, 1.718, 22.129], [8.752, 8.716, 22.128], [8.749, 5.218, 22.127], [8.943, 6.797, 18.45], [10.15, 3.419, 20.293], [2.76, 4.826, 17.251], [2.129, 6.948, 19.626], [8.428, 3.468, 23.945], [6.028, 1.709, 21.935], [3.139, 5.896, 15.514], [0.777, 1.708, 21.933], [3.642, 3.436, 18.488], [5.272, 8.346, 18.098], [7.28, 1.715, 23.52], [9.225, 10.424, 18.32], [6.276, 8.539, 19.784], [0.934, 5.243, 19.862], [1.19, 1.698, 19.734], [8.881, 3.332, 18.571], [4.615, 3.468, 22.422], [6.162, 1.809, 19.814], [3.178, 6.966, 23.943], [6.028, 8.715, 21.935], [10.19, 10.442, 20.233], [9.866, 10.468, 22.416], [7.28, 5.217, 23.52], [3.5, 8.717, 22.128], [0.737, 3.469, 23.887], [4.615, 6.969, 22.419], [5.988, 10.468, 23.891], [0.736, 10.467, 23.889], [2.288, 10.452, 19.912], [7.628, 1.33, 15.385], [7.468, 6.835, 19.98], [9.866, 6.968, 22.416], [8.014, 8.84, 18.63], [2.456, 1.886, 18.004], [1.965, 3.058, 11.315], [0.909, 8.279, 16.018], [2.801, 8.97, 13.138], [8.98, 0.216, 16.362], [3.359, 5.596, 11.576], [0.488, 9.218, 18.02], [6.362, 4.389, 16.419], [3.86, 6.772, 18.371], [0.93, 1.798, 15.473], [5.238, 2.214, 18.051], [4.124, 10.447, 17.068], [3.227, 4.106, 14.414], [6.286, 10.477, 15.531], [7.153, 7.978, 15.325], [5.499, 4.385, 13.05], [1.879, 9.91, 15.02]]}, "structure_after_r2SCAN": {"cell_angstrom": [10.5, 10.5, 29.0], "elements": "O O O O Si O O Si O O O Si O O Si O O Si O O O O O O O O O O Si O Si O Si O O Si O Si O O O O Si O Si O O Si O O Si Si Si O O Si O O O O O Si Si O Si Si O Si Si Si O O O O O O O O O O O Hf Hf O Hf Hf O O O O O O O O O O O O O Hf O Hf O Hf O O O Hf O O O O Hf O O O O O Hf O Hf O Hf Hf Hf Hf Hf Hf Hf Hf O O O Hf Hf O O Hf O O O Hf O Hf O O O Yb Yb O Ra O Yb Yb Ra O Ra O O Ra O O", "tags": "101111010100111100110011010010011000100010010101010101110000000101001001112111112221212111222121222222121211122211112212112111112122122222221112111111111111111111", "positions_angstrom": [[0.768, 1.731, 9.733], [8.316, 8.392, 5.233], [4.217, 2.28, 12.584], [10.192, 2.63, 12.089], [0.478, 2.949, 10.708], [7.734, 4.859, 11.57], [6.318, 6.711, 5.055], [3.138, 1.795, 11.463], [1.421, 1.264, 5.309], [8.65, 0.778, 11.154], [6.534, 1.057, 5.734], [5.37, 5.598, 5.746], [4.175, 9.514, 10.0], [4.19, 5.225, 9.436], [7.466, 10.339, 10.625], [7.837, 4.638, 14.309], [9.181, 1.003, 5.375], [1.27, 0.757, 8.606], [5.48, 2.663, 15.045], [7.604, 2.572, 12.732], [0.269, 9.429, 5.509], [5.67, 9.144, 5.541], [7.898, 7.338, 12.362], [3.102, 7.563, 8.606], [2.613, 5.385, 7.35], [6.326, 7.067, 10.656], [7.86, 4.992, 7.911], [8.038, 2.604, 7.091], [6.382, 8.052, 12.001], [3.978, 0.631, 5.51], [2.709, 4.539, 5.965], [8.88, 6.262, 9.792], [2.741, 8.698, 9.708], [3.137, 3.019, 6.263], [5.168, 0.045, 7.807], [8.206, 8.943, 8.134], [1.582, 9.784, 9.279], [0.126, 0.5, 5.892], [1.202, 4.577, 5.373], [2.591, 0.856, 7.679], [3.863, 1.552, 10.007], [9.595, 8.329, 7.555], [6.825, 8.054, 5.816], [5.1, 7.94, 12.934], [2.78, 1.459, 6.178], [6.306, 0.697, 9.925], [8.992, 4.563, 5.571], [7.792, 6.353, 10.987], [10.44, 6.802, 5.581], [2.481, 0.502, 12.148], [10.389, 5.257, 6.054], [8.904, 1.698, 12.45], [3.793, 6.082, 8.19], [9.343, 0.851, 13.744], [10.023, 3.968, 9.867], [4.672, 3.259, 13.801], [3.939, 5.173, 5.078], [8.042, 10.459, 7.568], [7.034, 8.044, 7.445], [0.086, 0.824, 7.505], [4.993, 6.322, 7.147], [9.786, 8.22, 5.94], [7.77, 4.099, 6.561], [8.105, 9.135, 9.726], [9.235, 4.966, 8.78], [4.817, 0.364, 9.366], [6.305, 4.276, 5.903], [5.329, 0.082, 6.184], [7.236, 4.13, 12.92], [7.97, 1.132, 6.456], [10.423, 5.112, 7.688], [2.375, 8.054, 11.147], [6.096, 6.328, 19.761], [11.241, 4.519, 17.819], [7.216, 6.379, 23.346], [11.341, 6.34, 19.699], [5.98, 2.858, 19.782], [8.54, 2.86, 19.403], [6.49, 9.878, 19.646], [6.722, 9.619, 11.868], [9.979, 1.127, 21.583], [3.259, 8.124, 22.972], [5.845, 9.876, 21.873], [6.107, 4.469, 17.772], [11.092, 2.878, 21.872], [7.442, 4.642, 19.313], [7.257, 4.622, 21.39], [8.706, 4.689, 17.577], [2.487, 6.943, 14.144], [10.28, 6.784, 16.127], [9.658, 6.374, 23.398], [4.406, 9.875, 23.396], [4.73, 4.626, 21.584], [11.304, 1.218, 17.723], [1.965, 6.377, 23.344], [3.327, 2.95, 19.601], [7.216, 2.875, 23.347], [2.008, 8.124, 21.387], [4.407, 2.875, 23.4], [3.258, 4.625, 22.972], [9.658, 9.875, 23.396], [8.511, 8.124, 22.973], [5.333, 5.776, 15.646], [3.259, 1.123, 22.972], [3.261, 7.297, 16.721], [2.007, 4.626, 21.386], [8.744, 0.597, 18.029], [2.352, 8.13, 19.377], [9.027, 2.446, 16.21], [4.729, 1.126, 21.583], [9.981, 8.124, 21.583], [9.978, 4.626, 21.582], [10.051, 6.283, 18.015], [11.294, 2.842, 19.736], [3.374, 4.582, 17.458], [3.367, 6.399, 19.426], [9.657, 2.877, 23.4], [7.257, 1.117, 21.39], [3.452, 5.736, 15.455], [2.006, 1.116, 21.388], [4.657, 2.962, 18.073], [6.327, 7.828, 17.59], [8.509, 1.123, 22.974], [10.328, 9.802, 18.065], [7.328, 7.985, 19.269], [2.21, 4.677, 19.239], [2.28, 1.157, 19.186], [10.004, 2.865, 18.058], [5.844, 2.876, 21.876], [7.221, 1.229, 19.211], [4.407, 6.375, 23.397], [7.257, 8.123, 21.39], [11.307, 9.948, 19.795], [11.095, 9.876, 21.871], [8.51, 4.625, 22.974], [4.729, 8.125, 21.583], [1.966, 2.877, 23.342], [5.844, 6.377, 21.873], [7.217, 9.876, 23.346], [1.966, 9.876, 23.344], [3.316, 9.839, 19.103], [8.85, 0.421, 15.702], [8.582, 6.281, 19.49], [11.095, 6.376, 21.871], [9.023, 8.314, 18.234], [3.422, 1.526, 17.476], [2.05, 3.114, 11.271], [1.441, 8.15, 15.681], [3.169, 9.013, 12.87], [10.404, -0.749, 15.969], [3.393, 5.595, 11.688], [1.113, 8.239, 17.824], [7.184, 3.61, 16.096], [4.893, 6.294, 17.882], [1.74, 1.593, 14.776], [6.278, 1.761, 17.506], [4.836, 9.923, 16.591], [3.298, 3.988, 14.294], [7.26, 9.926, 15.466], [7.726, 7.297, 15.248], [5.614, 4.326, 12.962], [2.587, 9.685, 14.739]]}, "run_times": ["melt and quench of 2 cells with the learned potential PET-MAD, 64 runs (162 atoms): 2,057 to 6,083 s each on 4 vCPUs (AMD EPYC, Intel Xeon).", "r²SCAN relaxation in VASP, 128 runs (162 atoms): 1,213 to 7,098 s each on 16 vCPUs (AMD EPYC, Intel Xeon).", "HSE06 single point in VASP, 4 runs (162 atoms): 1,849 to 2,240 s each on 16 vCPUs (AMD EPYC, Intel Xeon)."]}